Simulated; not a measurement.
{"material": "amorphous SiO₂/largely crystalline HfO₂ with an oxide layer of 75% Ca and 25% W", "family": "dipole layers between amorphous silica and largely crystalline hafnia", "design": {"dopant": "W", "codopant": "Ca", "share": 75}, "added_cations_1e14_per_cm2": {"Ca": 5.44, "W": 1.81}, "method": "Learned potentials made this structure. NEP89 quenched the two films, and PET-MAD relaxed them, and then, with every mass set to 25 u, melted the middle of the stack at 5000 K, held it at 3200 K for 4.5 ps, cooled it to 1400 K in 9 ps and then to 100 K, and relaxed it. r²SCAN at 500 eV (PAW, Γ point, dipole correction) then relaxed it for up to 12 steps, towards 0.12 eV/Å. Atoms tagged 0 stayed where the potentials put them, and those tagged 2 moved as one body. The undoped stacks' and crystalline oxides' values were calculated beforehand in the DFT code, with the same PAW files. A threshold shift is the vacuum step of a blank, which is the same stack with a layer of HfO₂, less this stack's.", "check_against_measurements": "This method missed its check: for six elements, differences between mean shifts were 0.32 V off, where 0.25 was allowed and predicting no change gives 0.44. That supports a large change's direction, and not its size. The other quantities are unchecked. No measured shift was compared for Ca. No measured shift was compared for W.", "limits": "There is no silicon channel, gate metal or fixed charge, and the layer was put at the interface by hand. The potentials have no explicit long-range electrostatics. PET-MAD's energies favour large dipoles more than r²SCAN's do, so it probably exaggerates differences between layers. The slab's free faces can set its gap. The melt's height is fixed by an assumed volume for each oxide, which the added thickness mostly repeats.", "note": "This is one small glass. Its step scatters from glass to glass by 0.6 to 1.2 V, depending on the layer, so only the mean of many is a prediction. A state's shares are as the DFT code divides it among the atoms, and another division would give other shares.", "zero_of_the_shifts": "The blank only adds HfO₂ to HfO₂, which should shift nothing, yet its vacuum step lies 0.26 ± 0.05 V from that of the stack with no layer, for an unknown cause. So the zero of these shifts is unsure by about that much, and those from the blank were mostly more negative than the measured ones.", "threshold_shift_of_all_cells_V": {"mean": -0.67, "standard_error": 0.084, "cells": 128, "mean_from_the_stack_with_no_layer": -0.406}, "r2SCAN": {"vacuum_step_hafnia_less_silica_eV": 0.882, "slab_gap_eV": 3.335, "highest_filled_state_shares": {"O": 0.95, "Si": 0.0, "Hf": 0.05, "W": 0.0, "Ca": 0.0}, "lowest_empty_state_shares": {"O": 0.52, "Si": 0.11, "Hf": 0.03, "W": 0.31, "Ca": 0.03}, "threshold_shift_V": -1.85, "largest_force_left_eV_per_angstrom": 0.091, "dopants": {"Ca": {"effective_coordination_number": 4.48, "oxygen_bond_angstrom": 2.294, "share_of_its_oxygens_on_Si": 0.27, "share_of_its_oxygens_on_Hf": 0.55}, "W": {"effective_coordination_number": 4.33, "oxygen_bond_angstrom": 1.811, "share_of_its_oxygens_on_Si": 0.0, "share_of_its_oxygens_on_Hf": 0.44}}, "Si_O_Si_bridges": 45, "oxygens_on_one_Si": 6, "O_O_bonds": 0}, "structure_from_the_learned_potentials": {"cell_angstrom": [10.5, 10.5, 29.0], "elements": "O O O Si O O Si O O Si Si Si O O Si Si O Si O Si O Si Si Si O O Si O Si O O O Si Si O O Si O O Si O O Si O O O O O O O O O O Si O Si Si O O Si O O O O O O O O Si O O O O Hf Hf O O O O O O O O Hf Hf O O Hf O O O Hf O O O O Hf Hf O O O O Hf O Hf O O O Hf O Hf Hf O O O O O Hf Hf Hf O O O Hf Hf O O Hf O Hf O O O Hf O Hf O O O O Hf O Hf O W Ca W O O Ca O O O Ca O O Ca Ca O O O Ca O O", "tags": "01101111001111000100001000001101110101111011110100001100111001111000101021211221222121121211111111222211122221221211122112212211122222112112221111111111111111111111", "positions_angstrom": [[9.99, 1.163, 5.271], [6.986, 1.147, 10.78], [2.125, 3.447, 15.039], [6.334, 0.602, 7.061], [10.414, 8.569, 9.238], [7.276, 5.113, 12.892], [7.561, 3.807, 13.868], [1.614, 10.073, 10.823], [8.33, 4.993, 7.763], [7.31, 4.896, 9.028], [0.275, 1.979, 9.19], [4.296, 8.75, 9.673], [7.878, 9.142, 10.345], [0.008, 3.151, 10.286], [10.016, 8.405, 7.652], [2.273, 7.023, 6.881], [2.165, 5.665, 5.983], [7.998, 5.933, 11.701], [5.89, 4.426, 8.347], [10.462, 2.546, 6.06], [2.137, 4.033, 8.052], [7.879, 7.685, 5.838], [3.898, 3.078, 11.245], [8.198, 4.75, 6.147], [9.816, 9.944, 7.151], [5.176, 10.099, 6.509], [4.969, 8.501, 6.731], [7.59, 0.715, 6.042], [6.987, 2.721, 11.117], [7.265, 6.017, 10.208], [8.616, 7.689, 7.275], [5.499, 3.208, 11.446], [0.295, 4.483, 11.189], [0.084, 9.755, 10.325], [2.608, 6.528, 8.406], [7.695, 3.548, 9.938], [9.007, 10.452, 5.826], [0.99, 1.644, 13.301], [3.478, 4.246, 10.193], [6.784, 10.252, 9.975], [3.399, 9.992, 9.046], [3.49, 7.952, 6.286], [1.784, 3.026, 13.501], [9.449, 5.31, 11.413], [9.964, 0.701, 9.849], [2.246, 0.72, 15.406], [8.546, 9.016, 5.074], [8.887, 3.791, 14.774], [6.987, 0.029, 8.426], [0.841, 7.789, 6.93], [8.214, 6.169, 5.304], [1.482, 3.083, 5.699], [3.611, 7.698, 10.592], [8.303, 8.94, 11.906], [6.249, 7.796, 5.993], [5.566, 3.624, 6.948], [2.445, 5.119, 9.24], [8.152, 7.406, 12.309], [3.696, 1.481, 10.853], [2.477, 4.132, 6.467], [10.492, 2.224, 7.643], [3.36, 8.954, 16.213], [5.397, 9.662, 10.526], [1.829, 1.594, 9.168], [2.471, 3.917, 18.085], [5.664, 2.043, 7.261], [4.088, 3.887, 6.32], [4.992, 8.235, 8.32], [2.679, 0.539, 10.003], [6.736, 4.058, 5.9], [1.248, 5.453, 10.297], [9.41, 3.754, 5.717], [3.558, 0.425, 21.912], [9.532, 3.565, 16.743], [2.146, 5.682, 22.397], [5.702, 7.368, 15.608], [9.548, 0.34, 14.79], [8.767, 2.183, 23.877], [8.768, 9.179, 23.878], [7.069, 4.995, 17.591], [1.031, 0.432, 22.112], [6.282, 3.933, 22.112], [0.709, 9.183, 23.924], [5.861, 3.436, 16.775], [10.062, 0.431, 23.504], [6.316, 3.336, 14.751], [2.426, 9.178, 20.191], [2.147, 9.182, 22.398], [7.523, 7.575, 17.835], [8.768, 5.683, 23.879], [4.727, 5.882, 19.308], [7.638, 3.912, 19.322], [6.786, 10.499, 17.393], [5.463, 3.374, 18.958], [7.554, 5.773, 20.21], [1.18, 9.17, 13.695], [3.409, 7.371, 19.583], [4.787, 10.373, 17.143], [8.81, 7.426, 21.92], [3.517, 9.179, 23.87], [8.81, 0.427, 21.921], [0.708, 2.183, 23.925], [7.408, 0.283, 19.279], [7.187, 9.106, 20.342], [0.748, 5.49, 18.711], [6.283, 0.434, 22.112], [3.557, 3.929, 21.914], [1.029, 3.932, 22.109], [4.81, 7.432, 23.499], [2.264, 5.577, 20.252], [7.398, 9.183, 22.405], [2.145, 2.183, 22.397], [10.236, 7.108, 19.245], [5.956, 2.182, 23.925], [0.354, 9.175, 16.322], [9.615, 4.169, 18.819], [5.202, 0.391, 19.235], [4.81, 0.431, 23.498], [10.062, 3.931, 23.503], [2.325, 2.231, 16.81], [2.683, 2.277, 20.259], [1.032, 7.431, 22.111], [6.283, 7.433, 22.114], [3.742, 4.04, 19.702], [4.81, 3.931, 23.498], [5.957, 5.681, 23.926], [5.411, 10.015, 15.211], [5.772, 6.57, 17.562], [7.8, 2.689, 17.478], [7.397, 2.183, 22.404], [3.515, 2.18, 23.868], [3.517, 5.683, 23.869], [0.71, 5.681, 23.924], [10.062, 7.431, 23.503], [0.907, 4.17, 12.644], [8.353, 7.592, 19.629], [3.559, 7.427, 21.912], [4.697, 8.304, 18.318], [9.079, 9.725, 18.713], [8.807, 3.93, 21.921], [7.397, 5.682, 22.406], [5.957, 9.184, 23.925], [3.392, 0.476, 19.863], [7.565, 2.088, 20.22], [4.342, 8.323, 14.869], [5.556, 0.296, 13.148], [0.766, 10.278, 14.975], [3.189, 6.969, 14.374], [9.897, 9.366, 11.747], [8.412, 9.336, 16.498], [2.136, 6.978, 18.092], [3.227, 3.159, 12.698], [4.224, 9.034, 13.168], [9.422, 1.124, 12.732], [7.623, 9.971, 12.883], [4.688, 5.046, 16.615], [2.519, 5.569, 16.046], [2.445, 7.846, 12.363], [0.331, 2.134, 16.885], [7.79, 2.709, 12.564], [0.337, 5.16, 16.776], [0.784, 9.086, 18.486], [4.473, 1.902, 16.705], [2.673, 0.491, 17.996]]}, "structure_after_r2SCAN": {"cell_angstrom": [10.5, 10.5, 29.0], "elements": "O O O Si O O Si O O Si Si Si O O Si Si O Si O Si O Si Si Si O O Si O Si O O O Si Si O O Si O O Si O O Si O O O O O O O O O O Si O Si Si O O Si O O O O O O O O Si O O O O Hf Hf O O O O O O O O Hf Hf O O Hf O O O Hf O O O O Hf Hf O O O O Hf O Hf O O O Hf O Hf Hf O O O O O Hf Hf Hf O O O Hf Hf O O Hf O Hf O O O Hf O Hf O O O O Hf O Hf O W Ca W O O Ca O O O Ca O O Ca Ca O O O Ca O O", "tags": "01101111001111000100001000001101110101111011110100001100111001111000101021211221222121121211111111222211122221221211122112212211122222112112221111111111111111111111", "positions_angstrom": [[9.99, 1.163, 5.271], [6.997, 1.162, 10.756], [2.162, 3.58, 14.97], [6.334, 0.602, 7.061], [10.419, 8.573, 9.23], [7.233, 5.144, 12.849], [7.583, 3.847, 13.817], [1.634, 10.095, 10.794], [8.33, 4.993, 7.763], [7.31, 4.896, 9.028], [0.286, 1.985, 9.192], [4.303, 8.765, 9.668], [7.896, 9.156, 10.344], [0.019, 3.142, 10.299], [10.016, 8.405, 7.652], [2.273, 7.023, 6.881], [2.165, 5.665, 5.983], [7.987, 5.965, 11.688], [5.89, 4.426, 8.347], [10.462, 2.546, 6.06], [2.137, 4.033, 8.052], [7.879, 7.685, 5.838], [3.926, 3.112, 11.212], [8.198, 4.75, 6.147], [9.816, 9.944, 7.151], [5.176, 10.099, 6.509], [4.969, 8.501, 6.731], [7.59, 0.715, 6.042], [7.015, 2.734, 11.076], [7.256, 6.026, 10.189], [8.616, 7.689, 7.275], [5.528, 3.244, 11.357], [0.285, 4.514, 11.161], [0.102, 9.76, 10.318], [2.608, 6.528, 8.406], [7.732, 3.542, 9.888], [9.007, 10.452, 5.826], [1.029, 1.756, 13.221], [3.467, 4.293, 10.192], [6.796, 10.255, 9.98], [3.421, 10.012, 9.027], [3.49, 7.952, 6.286], [1.833, 3.123, 13.453], [9.424, 5.305, 11.4], [9.979, 0.698, 9.827], [2.304, 0.887, 15.318], [8.546, 9.016, 5.074], [8.929, 3.902, 14.68], [6.987, 0.029, 8.426], [0.841, 7.789, 6.93], [8.214, 6.169, 5.304], [1.482, 3.083, 5.699], [3.596, 7.71, 10.559], [8.328, 8.973, 11.909], [6.249, 7.796, 5.993], [5.566, 3.624, 6.948], [2.429, 5.13, 9.234], [8.174, 7.434, 12.293], [3.711, 1.524, 10.803], [2.477, 4.132, 6.467], [10.492, 2.224, 7.643], [3.43, 9.1, 16.069], [5.408, 9.665, 10.501], [1.836, 1.597, 9.131], [2.55, 4.121, 17.946], [5.664, 2.043, 7.261], [4.088, 3.887, 6.32], [4.992, 8.235, 8.32], [2.697, 0.563, 9.979], [6.736, 4.058, 5.9], [1.182, 5.469, 10.21], [9.41, 3.754, 5.717], [3.604, 0.66, 21.779], [9.588, 3.742, 16.673], [2.192, 5.917, 22.264], [5.843, 7.529, 15.508], [9.629, 0.451, 14.731], [8.812, 2.418, 23.743], [8.814, 9.414, 23.744], [7.175, 5.162, 17.474], [1.076, 0.667, 21.978], [6.328, 4.168, 21.979], [0.754, 9.418, 23.79], [5.923, 3.568, 16.735], [10.108, 0.666, 23.371], [6.357, 3.319, 14.684], [2.5, 9.393, 20.067], [2.192, 9.417, 22.264], [7.599, 7.759, 17.737], [8.813, 5.918, 23.746], [4.786, 6.096, 19.186], [7.724, 4.139, 19.251], [6.852, 10.687, 17.288], [5.52, 3.587, 18.862], [7.596, 6.017, 20.078], [1.257, 9.289, 13.634], [3.471, 7.589, 19.448], [4.861, 10.511, 17.078], [8.856, 7.661, 21.786], [3.562, 9.415, 23.737], [8.856, 0.662, 21.787], [0.754, 2.418, 23.791], [7.476, 0.515, 19.165], [7.231, 9.334, 20.205], [0.804, 5.716, 18.58], [6.328, 0.669, 21.978], [3.603, 4.164, 21.78], [1.075, 4.167, 21.976], [4.856, 7.667, 23.365], [2.317, 5.796, 20.112], [7.444, 9.418, 22.271], [2.19, 2.418, 22.263], [10.302, 7.325, 19.122], [6.002, 2.417, 23.792], [0.441, 9.304, 16.261], [9.688, 4.379, 18.713], [5.264, 0.606, 19.124], [4.855, 0.666, 23.364], [10.108, 4.166, 23.37], [2.377, 2.387, 16.759], [2.738, 2.5, 20.109], [1.077, 7.666, 21.977], [6.329, 7.668, 21.98], [3.792, 4.262, 19.594], [4.856, 4.167, 23.364], [6.002, 5.917, 23.792], [5.522, 10.139, 15.154], [5.877, 6.729, 17.47], [7.859, 2.858, 17.412], [7.442, 2.418, 22.27], [3.561, 2.415, 23.734], [3.563, 5.918, 23.735], [0.756, 5.916, 23.79], [10.108, 7.666, 23.37], [0.983, 4.275, 12.584], [8.425, 7.827, 19.536], [3.605, 7.663, 21.779], [4.77, 8.51, 18.181], [9.137, 9.928, 18.605], [8.853, 4.165, 21.787], [7.443, 5.918, 22.272], [6.002, 9.419, 23.792], [3.456, 0.699, 19.754], [7.622, 2.316, 20.109], [4.462, 8.459, 14.779], [5.633, 0.503, 13.193], [0.851, 10.4, 14.921], [3.349, 7.07, 14.283], [9.924, 9.372, 11.736], [8.45, 9.474, 16.41], [2.21, 7.18, 17.954], [3.292, 3.198, 12.672], [4.322, 9.193, 13.089], [9.475, 1.184, 12.692], [7.664, 10.032, 12.864], [4.804, 5.208, 16.496], [2.618, 5.699, 15.972], [2.52, 7.946, 12.378], [0.379, 2.303, 16.83], [7.817, 2.748, 12.511], [0.388, 5.342, 16.651], [0.83, 9.317, 18.432], [4.514, 2.056, 16.634], [2.702, 0.641, 17.898]]}, "run_times": ["melt and quench of 2 cells with the learned potential PET-MAD, 64 runs (164 atoms): 2,000 to 4,723 s each on 4 vCPUs (AMD EPYC, Intel Xeon).", "r²SCAN relaxation, 128 runs (164 atoms): 108 to 701 s each on 16 vCPUs (AMD EPYC, Intel Xeon).", "HSE06 single point, 4 runs (164 atoms): 412 to 460 s each on 16 vCPUs (AMD EPYC)."]}